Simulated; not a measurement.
{"formula": "Pb2CrTaO6", "space_group": "Fm-3m", "property": "band gap", "method": {"name": "HSE06, without phonons or spin–orbit coupling, but for the values that name the coupling", "program": "dft", "known_error": "In our tests on 44 magnetic insulators of 3d metals, HSE06 missed the measured gap, mostly an edge of absorption, by 0.7 eV on average, and was usually too wide."}, "notes": ["Whether the gap is direct is judged in the zone of the magnetic cell, which is twice as large as the crystal's primitive cell and folds its bands.", "Excitations within a partly filled d shell can absorb light far below this gap.", "That is with the moments along c, and is only an estimate, since a magnet's band edges may be other states in the two methods.", "The remaining notes are on the crystal's structure and ground state.", "r²SCAN+U can choose the wrong magnetic order, or give one to a crystal that really has none."], "structure": {"cell": {"a": 7.946}, "sites": [["Pb", "8c", 0.25, 0.25, 0.25], ["Cr", "4a", 0, 0, 0], ["Ta", "4b", 0.5, 0.5, 0.5], ["O", "24e", 0.2503, 0, 0]], "relaxed_in": "r²SCAN+U (U = 1 eV on Cr)", "starting_structure": "a calculated one from the Alexandria database"}, "values": {"band_gap_eV": 3.65, "gap_type": "direct", "least_direct_gap_eV": 3.65, "band_gap_with_spin_orbit_eV": 3.3, "sizes_of_the_largest_moments_within_atomic_spheres_μB": {"Cr": 2.43}}, "ground_state": {"method": "r²SCAN+U", "program": "dft", "energy_above_hull_meV_per_atom": 30, "band_gap_eV": 2.62, "band_gap_with_spin_orbit_eV": 2.27, "magnetic_order": "antiferromagnetic"}, "notes_on_the_results": {"notes": ["The gap with spin–orbit coupling is HSE06's, less the 0.35 eV that the coupling takes from the gap in r²SCAN+U on this structure."]}, "run_times": {"this_property": ["HSE06 single point (20 atoms, 32 k-points, spin-polarised): 14 s on 16 vCPUs (AMD EPYC)."]}}